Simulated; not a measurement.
{"material": "NiIn with Zn on 1 of 12 Ni sites", "family": "alloyed compounds of solder joints and wire bonds", "design": {"compound": "NiIn", "pad_additive": "Zn", "pad_percent": 10, "solder_additive": "none", "solder_percent": 30}, "formula": "Ni11ZnIn12", "started_from": "a structure of the plain compound from a list of calculated crystals, which a learned potential may have relaxed", "space_group_of_that_start": "P6/mmm", "method": "r²SCAN, at 0 K, with the cell and atoms relaxed and without spin–orbit coupling", "check_against_measurements": {"summary": "For plain compounds the change of volume passed its check against diffraction, where differences between two missed by 1.6 percentage points (root mean square, 106 crystals), or 2.1 for those of Fe and Co (19). So did an additive's effect on it in alloys without Fe or Co, missing by 0.8 in 10 series. The heat was compared with calorimetry on 52 crystals, and on 11 additions, whose effects it missed by 3.7 kJ for each mole of atoms, against a bar of 2.5, and the energy above rivals is unchecked.", "properties": {"change of volume": {"bar": "missed, with an error in an additive's effect of 1.01 percentage points in alloys with Fe or Co, the only ones that missed, against a bar of 1 and 1.7 for predicting no change", "least_change_taken_as_resolved": "2.2 percentage points"}, "heat of reaction": {"bar": "missed, with an error in a change of 11 kJ for each mole of atoms, against a bar of 8 and 27 for predicting no change", "least_change_taken_as_resolved": "11.1 kJ/mol of atoms"}}}, "warnings": "The compound is in the lowest of the ordered structures that were tried, which isn't always the one that is known, and it may form only when hot or under pressure. Most measured compounds of Cu, Ni, Fe and Co give out more heat than is calculated, so a positive heat needn't mean that one doesn't form. The rivals are the elements and a list of binary compounds, calculated in the same way, with no solid solutions or ternary compounds. Phonons aren't tested.", "volume_change_on_forming_from_the_solid_elements_percent": -7.0, "heat_of_formation_kJ_per_mole_of_atoms": -20.45, "energy_above_its_rivals_kJ_per_mole_of_atoms": 1.28, "rivals_lowest_mixture_by_shares_of_the_atoms": {"Ni2In3": 0.417, "NiIn": 0.5, "NiZn": 0.083}, "largest_move_of_an_atom_on_relaxing_angstrom": 0.11, "largest_strain_of_the_cells_shape_percent": 1.1, "passes_the_test_of_stability": true, "test_of_stability": "On relaxing, no atom moves by over 0.6 Å and the cell's shape strains by at most 12%. The crystal also lies at most 5 kJ for each mole of atoms above its rivals, or, if the compound without additives already lies above its own rivals, at most 5 kJ more than that.", "volume_cubic_angstrom_per_atom": 17.258, "density_g_per_cm3": 8.374, "structure_before_relaxing": {"cell_angstrom": [[5.2416, -4.351, 0.0], [5.2416, 4.351, 0.0], [-5.2416, 0.0, 9.0788]], "symbols": ["In", "In", "In", "Ni", "Ni", "Ni", "In", "In", "In", "Ni", "Ni", "Ni", "In", "In", "In", "Ni", "Ni", "Ni", "In", "In", "In", "Ni", "Zn", "Ni"], "fractional_positions": [[0.91667, 0.41667, 0.58333], [0.58333, 0.08333, 0.41667], [0.0, -0.0, 0.75], [0.75, 0.75, 0.5], [0.0, 0.0, 0.5], [0.25, 0.25, 0.75], [0.41667, 0.91667, 0.58333], [0.08333, 0.58333, 0.41667], [0.5, 0.5, 0.75], [0.25, 0.25, 0.5], [0.5, 0.5, 0.5], [0.75, 0.75, 0.75], [0.41667, 0.91667, 0.08333], [0.08333, 0.58333, 0.91667], [0.5, 0.5, 0.25], [0.25, 0.25, 0.0], [0.5, 0.5, 0.0], [0.75, 0.75, 0.25], [0.91667, 0.41667, 0.08333], [0.58333, 0.08333, 0.91667], [0.0, 0.0, 0.25], [0.75, 0.75, 0.0], [0.0, 0.0, 0.0], [0.25, 0.25, 0.25]]}, "structure_after_relaxing": {"cell_angstrom": [[5.2085, -4.371, -0.0429], [5.2085, 4.371, -0.0429], [-5.2829, 0.0, 9.1401]], "symbols": ["In", "In", "In", "Ni", "Ni", "Ni", "In", "In", "In", "Ni", "Ni", "Ni", "In", "In", "In", "Ni", "Ni", "Ni", "In", "In", "In", "Ni", "Zn", "Ni"], "fractional_positions": [[0.91655, 0.41974, 0.58318], [0.58026, 0.08345, 0.41682], [-0.00047, -0.00047, 0.74088], [0.74772, 0.74772, 0.49764], [-0.0, 0.0, 0.5], [0.2501, 0.2501, 0.74586], [0.41974, 0.91655, 0.58318], [0.08345, 0.58026, 0.41682], [0.50349, 0.50349, 0.75199], [0.25228, 0.25228, 0.50236], [0.5, 0.5, 0.5], [0.75486, 0.75486, 0.75278], [0.43366, 0.91515, 0.08769], [0.08485, 0.56634, 0.91231], [0.49651, 0.49651, 0.24801], [0.242, 0.242, -0.00053], [0.5, 0.5, 0.0], [0.7499, 0.7499, 0.25414], [0.91515, 0.43366, 0.08769], [0.56634, 0.08485, 0.91231], [0.00047, 0.00047, 0.25912], [0.758, 0.758, 0.00053], [-0.0, 0.0, 0.0], [0.24514, 0.24514, 0.24722]]}, "additives_sites": "One ordered arrangement, the lowest that the learned potential PET-MAD found on relaxing candidates. It also gave the starting volume.", "unused_percentage": "Where the design's additive is \"none\", nothing is added, and the percentage beside it has no effect.", "run_times": ["search of arrangements with the learned potential PET-MAD (24 atoms): 15 s on 16 vCPUs (AMD EPYC).", "r²SCAN relaxation of the cell, 2 runs (24 atoms): 196 to 617 s each on 16 vCPUs (AMD EPYC, Intel Xeon).", "r²SCAN bands in the DFT code (24 atoms): 61 s on 16 vCPUs (AMD EPYC)."]}